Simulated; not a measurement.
{"reaction": "[MoO₂F₃(H₂O)]⁻ + H⁺ + e⁻ ⇌ [MoOF₃(OH)(H₂O)]⁻", "what": "Reduction of Mo(VI) with 3 × fluoride, at a net charge of −1, to Mo(V), with a proton for each electron", "ligand": {"name": "fluoride", "as_a_neutral_molecule": "HF", "SMILES_without_its_movable_protons,_and_with_its_donors_numbered": "[F-:1]"}, "about": "An equilibrium in water at 25 °C and infinite dilution, of the sort that decides what wet etches, cleans and polishes dissolve and keep in solution. A complex here has one central atom, and is given in its lowest form found, with whatever number of bound waters that has. Ions and ligands are crossed to fill series, so many of these species would really precipitate, polymerise or react further, or form too slowly to be seen, and none of that is considered.", "series": ["Reduction of M(VI) with 3 × fluoride, at a net charge of −1, to M(V), with a proton for each electron", "Reduction of Mo(VI) with 3 × L, at a net charge of −1, to Mo(V), with a proton for each electron", "Reduction of Mo(VI) with n × fluoride, at a net charge of −1, to Mo(V), with a proton for each electron", "Reduction of Mo(VI) with 3 × fluoride, at a net charge of q, to Mo(V), with a proton for each electron"], "method": {"solvent": "There are two models of the water, both inside a continuum. The fuller one gives each solute 12 explicit outer waters, beyond any that are bound to its centre. The other has no outer waters. The continuum has no hydrogen bonds, and hydrates small or highly charged ions too weakly, so without outer waters a reaction that neutralises charge is often too favourable by many powers of ten.", "structures": "The learned potential OrbMol-v2, with a cheap continuum and corrections from DFT, searched the number of bound waters, the donors, the protons' places, the shape and the conformation. The lowest forms were then relaxed in B3LYP-D4 by PySCF, in C-PCM water with SMD's radii, with def2-SVP on H to F, def2-TZVP on heavier atoms (less the main groups' f functions), and diffuse functions on N, chalcogens and halogens. They were ranked by their free energy in ωB97M-V, the main method, less 8 kJ/mol for each bound water, which is our estimate of its gain from outer waters. The lowest was given outer waters, as were any close second and any likely form with one or two more bound waters, which may last only among outer ones. The lowest of those was then taken, by that method and the potential's vibrations, or by DFT's own where those were in doubt. It's used in every method. The model with no outer waters uses the form from which that cluster was begun, which needn't be its own lowest. Except under its clusters, a species is described below as it is with no outer waters.", "outer_waters": "The learned potential searched about 250 arrangements of the outer waters on that form, and B3LYP-D4 relaxed the whole of the likeliest cluster in which the solute keeps its protons and ligands. Its vibrations are from one-sided differences of DFT's forces, less the potential's estimate of their anharmonic error. A solute X has the chemical potential of X(H₂O)₁₂, less that of (H₂O)₁₂ at a twelfth of the liquid's concentration. One minimum so stands for the liquid's many arrangements. Bound waters may come off as it relaxes, which leaves more than 12 outer ones, and those further ones are subtracted at water's own chemical potential. The solute's conformation isn't searched again among the waters, so it may keep an inner hydrogen bond that they would really open. A free ligand, or an ion with only water's ligands, usually has the mean of two or three independent searches. Any CCSD(T) value with outer waters is ωB97M-V's, plus what CCSD(T) changes in the reaction without them, in which each proton is for this counted as H₃O⁺ less H₂O. There is none if a species has another form among the waters.", "free_energies": "All methods share the terms for nuclear motion: a rigid rotor with B3LYP-D4's unscaled harmonic vibrations, from differences of its forces, with Grimme's free-rotor entropy for modes under about 100 cm⁻¹. Small imaginary wavenumbers, which waters' nearly free turns often give, count as real. The terms include the spin's multiplicity and the symmetry number, which for a complex and its clusters is that of its donors on the nearest ideal polyhedron, halved if it's chiral and its ligand isn't. A linear complex has the whole molecule's, if that is larger. Other forms, conformers and orbital degeneracy aren't counted. Solutes are at 1 mol/L, and water is the pure liquid.", "stand_ins": "So it searched again, with a closed-shell element standing in for the centre, for the forms and outer waters of [MoO₂F₃(H₂O)]⁻, and for the forms and outer waters of [MoOF₃(OH)(H₂O)]⁻. DFT relaxed both results with the real element, and the second was taken if it was clearly lower or a new form.", "energies": "Final energies are single points by PySCF, in the def2-TZVPD basis with density fitting, in SMD's continuum of water at 25 °C, with SMD18's radii for Br and I and at least 2 Å for each metal. Elements past Kr have def2's scalar-relativistic core potentials, and there is no other relativity, no spin–orbit coupling and no counterpoise correction. The second continuum is C-PCM, with 1.2 times the van der Waals radii (1.32 Å for H, and at least 2.4 Å for metals) and no surface tensions. The values in a vacuum are on the same structures. There most ions with two or more negative charges don't bind their last electrons, which only the basis holds in. Open shells are unrestricted. Several fillings of the centre's open shell were tried where its levels lie close.", "water": "With outer waters, a water molecule's chemical potential is the step from (H₂O)₁₂ to (H₂O)₁₃, by the means of about 16 searches of each. Without them, it's that of one molecule in the continuum, at 55.34 mol/L.", "electrons": "The electron is at the standard hydrogen electrode, with H₂ gas at 1 bar calculated in the same method.", "properties": "Charges, spins and Wiberg's bond orders are of ωB97M-V's orbitals in SMD, in intrinsic atomic orbitals that are built on the free atoms' Hartree–Fock orbitals. The frontier levels are that calculation's too, where the lowest empty one is often a diffuse state, and the dipole is about the centre of mass.", "tests": "Of 464 species that were searched again with twice the starts, 13 came out over 14 kJ/mol lower with outer waters, which is 2.5 powers of ten in a constant, and 13 as much higher. The largest fall was 25 kJ/mol. Of 925 searches of outer waters on ions that had several, 1 ended over 25 kJ/mol above their middle one, or the lower of two. Such a stray is left out, but wouldn't be noticed in a complex with a ligand, which nearly always has only one. In 189 reactions with no outer waters, ωB97M-V/def2-QZVPPD was 2.9 kJ/mol from the main method on average (4.2% of their free energies' mean size). In 189 reactions with no outer waters, ωB97M-V by Psi4 was 0.9 kJ/mol from the main method on average (1.3% of their free energies' mean size).", "runs": "The runs below include those on rival forms, whose warnings needn't apply to the forms that are used."}, "results": [{"model": "with 12 outer waters", "equation": "[MoO₂F₃(H₂O)]⁻ + H⁺ + e⁻ ⇌ [MoOF₃(OH)(H₂O)]⁻", "known_error": "Against 76 potentials that were measured, or follow from measured constants, ωB97M-V's values with 12 outer waters were 0.20 V off on average (34% of their mean size), with a mean error of +0.12. The other methods' average misses were: PBE0-D3(BJ) 0.19, r²SCAN-D4 0.31, CCSD(T) 0.08 (on 12). Between like-charged cases that differ only in the ion or the ligand, the 104 changes were off by 35% of their measured mean size, and 96% of the 83 of 0.2 V or more had the right sign. Within one oxidation state, the 46 changes were off by 14% of their measured mean size, and 100% of the 35 of 0.2 V or more had the right sign. The check of ωB97M-V, whose marks were 0.3 V, 50% and 85%, was passed. For the 6 with this case's charges, the mean error was +0.17, with a standard deviation of 0.39. Too few have this ion or this ligand to give an error for those.", "scatter": "Independent searches of one solute's outer waters scatter by about 6 kJ/mol, which here is a standard deviation of about 0.08 in the value.", "standard potential against the hydrogen electrode, in V": {"ωB97M-V": 0.34, "PBE0-D3(BJ)": 0.22, "r²SCAN-D4": -0.17}, "agreement": "The 3 methods differ in sign, and span 0.51, or 150% of ωB97M-V's value. They share the structures and the model of the water, whose errors aren't in that spread."}, {"model": "with no outer waters", "equation": "[MoO₂F₃(H₂O)]⁻ + H⁺ + e⁻ ⇌ [MoOF₃(OH)(H₂O)]⁻", "known_error": "Against 76 potentials that were measured, or follow from measured constants, ωB97M-V's values with no outer waters were 0.47 V off on average (83% of their mean size), with a mean error of +0.43. The other methods' average misses were: PBE0-D3(BJ) 0.36, r²SCAN-D4 0.27, LC-ωPBE-D3(BJ) 0.44, CCSD(T) 0.29 (on 12). Between like-charged cases that differ only in the ion or the ligand, the 104 changes were off by 29% of their measured mean size, and 99% of the 83 of 0.2 V or more had the right sign. Within one oxidation state, the 46 changes were off by 18% of their measured mean size, and 100% of the 35 of 0.2 V or more had the right sign. The check of ωB97M-V, whose marks were 0.3 V, 50% and 85%, was missed. For the 6 with this case's charges, the mean error was +0.29, with a standard deviation of 0.45. Too few have this ion or this ligand to give an error for those.", "standard potential against the hydrogen electrode, in V": {"ωB97M-V": 0.35, "PBE0-D3(BJ)": 0.21, "r²SCAN-D4": -0.17, "LC-ωPBE-D3(BJ)": 0.43}, "agreement": "The 4 methods differ in sign, and span 0.60, or 171% of ωB97M-V's value. They share the structures and the model of the water, whose errors aren't in that spread.", "in_another_continuum": {"ωB97M-V in C-PCM": 0.34}}], "change_per_unit_of_pH_V": -0.059, "free_energy's_parts_kJ_per_mol, with H₂ as the reductant": {"ωB97M-V energy in a vacuum": -44.7, "ωB97M-V SMD solvation": -12.3, "B3LYP-D4 nuclear motion, with spin and symmetry": 22.9, "total with no outer waters": -34.1, "ωB97M-V change to the model with outer waters": 1.7, "total with 12 outer waters": -32.4}, "species": [{"species": "[MoO₂F₃(H₂O)]⁻", "spin": "singlet", "coordination_number": 6, "shape": "distorted octahedral", "opposite_each_other": ["F and F", "F and O", "H₂O and O"], "bonds_to_the_centre": [{"donor": "F", "B3LYP-D4_lengths_Å": [1.93, 1.932, 1.995], "ωB97M-V_bond_orders": [0.56, 0.55, 0.44]}, {"donor": "O", "B3LYP-D4_lengths_Å": [1.699, 1.713], "ωB97M-V_bond_orders": [1.75, 1.69]}, {"donor": "H₂O", "B3LYP-D4_lengths_Å": [2.424], "ωB97M-V_bond_orders": [0.15]}], "ωB97M-V_charges_e": {"Mo": 2.0, "F, on average": -0.61, "O, on average": -0.63, "H₂O": 0.1}, "most_positive_proton": {"on": "O", "ωB97M-V_charge_e": 0.428, "B3LYP-D4_bond_length_Å": 0.971}, "ωB97M-V_levels_eV": {"highest filled": -10.999, "lowest empty": -0.029}, "ωB97M-V_dipole_D": 5.76, "ωB97M-V_SMD_solvation_energy_kJ_per_mol": -272.1, "B3LYP-D4_zero_point_energy_kJ_per_mol": 95.7, "symmetry_number": 1, "searched": {"relaxations by the learned potential": 704, "constitutions ranked by DFT": 21, "forms that DFT began to relax": 18}, "other_forms": [{"form": "[MoO₂F₃]⁻", "spin": "singlet", "shape": "trigonal bipyramidal", "donors": {"F": 3, "O": 2}, "free_energy_above_it_with_no_outer_waters_kJ_per_mol": {"ωB97M-V": -5.1, "PBE0-D3(BJ)": -10.8, "r²SCAN-D4": -2.8, "LC-ωPBE-D3(BJ)": -9.7}}], "B3LYP-D4_harmonic_wavenumbers_cm⁻¹": "118 140 153 172 200 227 239 269 274 309 358 402 455 541 542 555 906 980 1565 3755 3834", "B3LYP-D4_atoms_Å": "Mo 0.000 0.000 0.000; F 0.899 1.582 0.644; F -0.214 -1.819 -0.613; F 1.268 -0.877 1.267; O -0.446 0.702 -1.498; O -1.399 0.097 0.958; O 2.103 -0.245 -1.180; H 2.685 -0.926 -0.806; H 2.026 -0.456 -2.124", "its_clusters_with_outer_waters": [{"hydrogen_bonds_given_to_the_outer_waters": 2, "hydrogen_bonds_taken_from_them": 5, "ωB97M-V_charge_on_them_e": -0.07, "B3LYP-D4_bonds_to_the_centre_Å": {"F": [1.936, 1.937, 2.075], "O": [1.698, 1.71], "H₂O": [2.247]}, "ωB97M-V_chemical_potential_less_that_with_no_outer_waters_kJ_per_mol": 1.3}], "the_first_cluster's_B3LYP-D4_atoms_Å": "Mo 0.000 0.000 0.000; F 1.719 0.435 0.777; F -1.297 -0.930 -1.097; F 0.701 -1.929 0.303; O -0.246 1.555 -0.668; O -0.912 0.022 1.431; O 1.224 -0.410 -1.840; H 1.282 -1.287 -2.293; H 2.019 0.110 -2.107; O 3.218 -2.577 -0.570; H 3.119 -2.625 -1.534; H 2.320 -2.337 -0.247; O 3.490 0.830 -2.695; H 3.937 0.608 -1.842; H 3.629 0.043 -3.275; O -1.168 -1.321 -3.881; H -0.787 -0.508 -4.297; H -1.257 -1.094 -2.936; O 3.748 -5.097 0.397; H 3.607 -4.187 0.036; H 4.518 -5.441 -0.080; O 1.195 -2.687 -3.327; H 0.897 -3.321 -2.630; H 0.358 -2.314 -3.691; O 3.541 -1.476 -4.219; H 4.298 -2.072 -4.113; H 2.763 -1.986 -3.898; O -0.022 0.933 -4.993; H 0.415 1.493 -4.304; H 0.700 0.653 -5.576; O 1.189 2.492 -3.038; H 2.050 2.035 -2.936; H 0.691 2.241 -2.235; O 4.323 -0.015 -0.184; H 4.088 -0.960 -0.326; H 3.524 0.329 0.257; O 0.101 -4.094 -1.254; H 0.236 -3.369 -0.608; H 0.536 -4.895 -0.871; O 1.365 -6.296 -0.206; H 2.266 -5.937 -0.006; H 1.506 -6.966 -0.892; O -2.066 -4.010 -3.024; H -1.871 -3.185 -3.502; H -1.340 -4.074 -2.364"}, {"species": "[MoOF₃(OH)(H₂O)]⁻", "spin": "doublet", "spins_tried": ["doublet"], "ωB97M-V_⟨S²⟩": 0.755, "coordination_number": 6, "shape": "distorted octahedral", "opposite_each_other": ["F and F", "F and OH", "H₂O and O"], "bonds_to_the_centre": [{"donor": "F", "B3LYP-D4_lengths_Å": [1.957, 1.96, 1.975], "ωB97M-V_bond_orders": [0.54, 0.53, 0.5]}, {"donor": "O", "B3LYP-D4_lengths_Å": [1.684], "ωB97M-V_bond_orders": [1.87]}, {"donor": "OH", "B3LYP-D4_lengths_Å": [1.955], "ωB97M-V_bond_orders": [0.7]}, {"donor": "H₂O", "B3LYP-D4_lengths_Å": [2.465], "ωB97M-V_bond_orders": [0.14]}], "ωB97M-V_charges_e": {"Mo": 1.9, "F, on average": -0.63, "H₂O": 0.09, "O": -0.59, "OH": -0.5}, "ωB97M-V_spin_on_the_centre": 0.94, "most_positive_proton": {"on": "O", "ωB97M-V_charge_e": 0.424, "B3LYP-D4_bond_length_Å": 0.971}, "ωB97M-V_levels_eV": {"highest filled": -8.449, "lowest empty": 0.639}, "ωB97M-V_dipole_D": 6.57, "ωB97M-V_SMD_solvation_energy_kJ_per_mol": -284.4, "B3LYP-D4_zero_point_energy_kJ_per_mol": 120.9, "symmetry_number": 1, "searched": {"relaxations by the learned potential": 352, "constitutions ranked by DFT": 12, "forms that DFT began to relax": 18}, "other_forms": [{"form": "[MoOF₃(OH)]⁻", "spin": "doublet", "shape": "trigonal bipyramidal", "donors": {"F": 3, "O": 1, "OH": 1}, "free_energy_above_it_with_no_outer_waters_kJ_per_mol": {"ωB97M-V": -3.3, "PBE0-D3(BJ)": -10.0, "r²SCAN-D4": -3.4, "LC-ωPBE-D3(BJ)": -7.4}}], "B3LYP-D4_harmonic_wavenumbers_cm⁻¹": "95 131 135 152 175 212 214 227 241 268 274 370 393 486 510 525 528 589 784 983 1567 3756 3760 3837", "B3LYP-D4_atoms_Å": "Mo 0.000 0.000 0.000; F -0.466 1.917 -0.095; F 1.786 0.545 0.594; F -1.478 -0.336 -1.239; O 0.959 0.838 -2.110; O -0.694 -0.459 1.464; O 0.812 -1.628 -0.714; H 1.196 1.779 -2.079; H 1.740 -1.751 -0.451; H 1.768 0.380 -2.388", "its_clusters_with_outer_waters": [{"hydrogen_bonds_given_to_the_outer_waters": 2, "hydrogen_bonds_taken_from_them": 5, "ωB97M-V_charge_on_them_e": -0.15, "B3LYP-D4_bonds_to_the_centre_Å": {"F": [1.968, 1.97, 1.994], "O": [1.678], "OH": [1.953], "H₂O": [2.388]}, "ωB97M-V_chemical_potential_less_that_with_no_outer_waters_kJ_per_mol": 3.0}], "the_first_cluster's_B3LYP-D4_atoms_Å": "Mo 0.000 0.000 0.000; F -0.694 1.745 0.671; F 1.826 0.708 0.213; F -1.770 -0.317 -0.799; O 0.190 1.487 -1.860; O -0.144 -0.910 1.403; O 0.696 -1.281 -1.300; H -0.622 1.751 -2.360; H 1.671 -1.458 -1.334; H 0.826 1.189 -2.527; O -0.335 -3.774 -1.790; H -0.061 -2.853 -1.565; H -1.108 -3.671 -2.391; O 0.369 -0.958 -3.961; H 0.460 -1.115 -2.983; H 0.493 -1.831 -4.364; O 3.274 -2.020 -1.850; H 2.937 -2.852 -2.259; H 3.332 -1.380 -2.596; O -4.733 1.099 0.133; H -5.523 1.593 0.396; H -4.075 1.790 -0.143; O 2.098 -4.325 -2.915; H 2.034 -4.274 -3.881; H 1.172 -4.185 -2.588; O -3.532 -0.246 2.238; H -3.992 0.240 1.513; H -4.134 -0.183 2.994; O -2.112 2.121 -3.188; H -2.069 2.642 -4.004; H -2.339 1.198 -3.455; O -2.821 2.897 -0.592; H -2.044 2.537 -0.112; H -2.633 2.698 -1.534; O 3.358 1.796 -1.778; H 2.802 1.441 -1.051; H 2.989 2.673 -1.961; O -2.582 -3.414 -3.426; H -2.593 -2.431 -3.504; H -2.457 -3.733 -4.332; O -2.331 -0.622 -3.434; H -1.405 -0.711 -3.764; H -2.213 -0.579 -2.460; O 3.092 -0.040 -3.838; H 3.126 0.675 -3.160; H 2.140 -0.231 -3.970"}], "run_times": ["a search by a learned potential (OrbMol-v2, with a cheap continuum), with single points by B3LYP-D4 in C-PCM water in PySCF, 2 runs (3 to 12 atoms): 18 to 71 s each on 8 vCPUs (AMD EPYC, Intel Xeon).", "relaxation of the likeliest forms by B3LYP-D4 in C-PCM water, in PySCF, 4 runs (3 to 9 atoms): 17 to 231 s each on 4 vCPUs (AMD EPYC, Intel Xeon).", "a search by a learned potential (OrbMol-v2, with a cheap continuum), with single points and forces by B3LYP-D4 in C-PCM water in PySCF, 2 runs (10 to 12 atoms): 108 to 142 s each on 8 vCPUs (AMD EPYC, Intel Xeon).", "a search by a learned potential (OrbMol-v2, with a cheap continuum and a closed-shell stand-in for the centre), with single points by B3LYP-D4 in C-PCM water in PySCF (12 atoms): 69 s on 8 vCPUs (Intel Xeon).", "a search by a learned potential (OrbMol-v2, with a cheap continuum and a closed-shell stand-in for the centre), with single points and forces by B3LYP-D4 in C-PCM water in PySCF, 2 runs (10 to 12 atoms): 168 to 192 s each on 8 vCPUs (AMD EPYC, Intel Xeon).", "vibrations by B3LYP-D4 in C-PCM water, in PySCF, 5 runs (2 to 9 atoms): 5 to 223 s each on 4 vCPUs (AMD EPYC, Intel Xeon).", "def2-TZVPD single points in PySCF, in four functionals in SMD water, and in ωB97M-V also in C-PCM and a vacuum, 7 runs (2 to 10 atoms): 5 to 318 s each on 4 vCPUs (AMD EPYC, Intel Xeon).", "a search for forms with more bound waters by a learned potential (OrbMol-v2, with a cheap continuum), with single points by B3LYP-D4 in C-PCM water in PySCF (12 atoms): 24 s on 8 vCPUs (Intel Xeon).", "a search of outer waters by a learned potential (OrbMol-v2, with a cheap continuum), 4 runs (42 to 46 atoms): 712 to 1,017 s each on 32 vCPUs (AMD EPYC).", "relaxation with outer waters by B3LYP-D4 in C-PCM water, in PySCF, 8 runs (42 to 46 atoms): 408 to 1,546 s each on 16 vCPUs (AMD EPYC, Intel Xeon).", "a search of outer waters by a learned potential (OrbMol-v2, with a cheap continuum), with a closed-shell stand-in for the centre, 4 runs (42 to 46 atoms): 617 to 1,435 s each on 32 vCPUs (AMD EPYC, Intel Xeon).", "def2-TZVPD single points in PySCF, in three functionals in SMD water, 4 runs (42 to 46 atoms): 741 to 1,418 s each on 16 vCPUs (AMD EPYC).", "vibrations with outer waters by B3LYP-D4 in C-PCM water, in PySCF, 4 runs (45 to 46 atoms): 945 to 1,753 s each on 32 vCPUs (AMD EPYC, Intel Xeon).", "relaxation of the likeliest forms by B3LYP-D4 in C-PCM water, in PySCF, 2 runs (10 atoms): 285 to 302 s each on 8 vCPUs (AMD EPYC).", "vibrations by B3LYP-D4 in C-PCM water, in PySCF (10 atoms): 124 s on 16 vCPUs (AMD EPYC).", "relaxation by B3LYP-D4 in C-PCM water, in PySCF (2 atoms): 17 s on 4 vCPUs (AMD EPYC)."]}